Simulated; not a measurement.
{"formula": "BaSi7N10", "space_group": "Pc", "property": "point defect", "of": {"defect": "Al on Si's site", "site": ["Si", "2a", 0.1103, 0.3759, 0.3648]}, "method": {"name": "HSE06 supercell at one k-point, with the atoms held where r²SCAN left them after a search in PBEsol, and corrected for its size", "program": "VASP 6.6.1, with our DFT code for the band gap and the permittivities, and pydefect 0.10.1 for the correction", "known_error": "Only two deep acceptors' levels were checked, which were 0.06 and 0.13 eV deeper than measured; it binds localised holes less deeply than our study in r²SCAN, by up to 2 eV in the widest gaps."}, "notes": ["Only the nearest neighbours are listed, so longer bonds may be left out.", "The remaining notes are on the crystal's structure and ground state.", "The gap in r²SCAN is typically 20 to 30% too narrow, by our tests."], "caution": "Some of these results are doubtful; see the notes after them.", "values": {"host_band_gap_eV": 5.27, "stable_charges": [0, -1], "further_charges_may_be_stable": true, "transition_levels": [{"charges": "0/-1", "above_valence_band_eV": 0.93, "below_conduction_band_eV": 4.34}]}, "structure": {"cell": {"a": 6.873, "b": 6.718, "c": 9.626, "beta": 106.22}, "sites": [["Ba", "2a", 0.0003, 0.0947, 0.0009], ["Si", "2a", 0.1103, 0.3759, 0.3648], ["Si", "2a", 0.2932, 0.3655, 0.6798], ["Si", "2a", 0.4202, 0.0269, 0.3442], ["Si", "2a", 0.476, 0.3713, 0.9851], ["Si", "2a", 0.603, 0.0276, 0.6563], ["Si", "2a", 0.6635, 0.3814, 0.2888], ["Si", "2a", 0.8508, 0.3939, 0.5996], ["N", "2a", 0.0718, 0.3885, 0.5407], ["N", "2a", 0.2154, 0.159, 0.3417], ["N", "2a", 0.2559, 0.4156, 0.8487], ["N", "2a", 0.3913, 0.1324, 0.6963], ["N", "2a", 0.4616, 0.4629, 0.1487], ["N", "2a", 0.5137, 0.1171, 0.0003], ["N", "2a", 0.6379, 0.1307, 0.307], ["N", "2a", 0.6744, 0.4996, 0.9486], ["N", "2a", 0.8009, 0.1678, 0.6546], ["N", "2a", 0.881, 0.4223, 0.2352]], "relaxed_in": "r²SCAN", "starting_structure": "a calculated one from the Materials Project"}, "ground_state": {"method": "r²SCAN", "program": "our DFT code", "energy_above_hull_meV_per_atom": 0, "magnetic_order": "none"}, "notes_on_the_results": {"notes": ["Charges from +1 to −1 were calculated, in a supercell of 72 atoms whose images lie 9.6 Å apart. There, at one mean-value k-point, away from Γ, VASP relaxed ten defect structures with PBEsol, and then, with r²SCAN, the best at each charge that the defect held. A relaxation stops, often at its first step in the second functional, once it is predicted to gain under 4 meV more in the first or 8 meV in the second, and that gain is counted. One that runs out of steps may have up to 50 meV left. The size correction (after Kumagai and Oba) uses a static permittivity of 10.6 to 13.8 by axis. Of three sites it is on the one that is lowest at a charge of −1, by 0.08 and 0.12 eV in PBEsol. Its other charges were started only there, and on another site its levels may differ. Of the seven sites that Si has, only three were calculated.", "VASP then ran HSE06 on three of the defect's structures and on the perfect cell, with the atoms held. Those are the states that were stable in r²SCAN or might become so, and the hybrid hasn't tested any other charge. The valence-band top is the perfect cell's highest level, moved by r²SCAN's step from its k-point to the true top, and the gap of 5.3 eV is HSE06's by our DFT code.", "As the Fermi level rises through the gap, the defect's charge goes from 0 to −1. (0/−1) lies 0.93 eV above the valence-band top and 4.34 eV below the conduction-band bottom. No positive state was found to be stable in the gap (but no starting structure put a second hole into the first one's distortion).", "Counting from the valence-band top, the study from r²SCAN's energies, in the same gap, has (0/−1) at 1.25 eV. That study's energy at a charge of 0 isn't plain r²SCAN's, whose self-interaction tends to spread a carrier. The trapped hole's energy is taken from its orbital, as calculated in the same structure without that carrier.", "At a charge of −1, it has 4 N at 1.77 to 1.88 Å, where Si had 4 N at 1.67 to 1.79 Å. At a charge of 0, with one unpaired electron and 76% of the atoms' spin on one N, it has 4 N at 1.82 to 1.85 Å, where Si had 4 N at 1.67 to 1.79 Å.", "With self-interaction taken out, the study in r²SCAN traps a hole 1.25 eV from the valence-band top, at a charge of 0. Methods can differ by half an eV or more on such a carrier, even on one structure.", "HSE06 often makes so wide a gap too narrow, by a few tenths of an eV or, in the widest, by over 2 eV, so levels may lie further from one edge or both than is given, and one just inside the true gap may be missed."]}, "run_times": {"this_property": ["Our DFT code, r²SCAN single point (36 atoms, 24 k-points): 26 s on 4 vCPUs (AMD EPYC).", "Our DFT code, HSE06 single point with band energies (36 atoms, 12 k-points, bands at 1 k-point): 98 s on 16 vCPUs (AMD EPYC).", "Our DFT code, r²SCAN single point with band energies (36 atoms, 48 k-points, bands at 4 k-points): 15 s on 16 vCPUs (AMD EPYC).", "Our DFT code, r²SCAN DFPT Γ-point phonons, permittivity and Born charges with their ground state (36 atoms, 24 k-points, further k-points of its own for the field's response): 1.8 min on 16 vCPUs (AMD EPYC).", "pydefect, finite-size charge corrections, 14 runs: 2 to 5 s each on 4 vCPUs, summing to 44 s.", "Its runs, timed or not, include those on the perfect crystal, and the semilocal search for the defect's structures."]}}